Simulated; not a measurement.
{"formula": "GaN", "space_group": "P6_3mc", "property": "spontaneous polarisation and its reversal", "method": {"name": "r²SCAN, by the Berry phase along a path from a relaxed non-polar structure, at 0 K", "program": "The DFT code, with our own scripts for that structure, the path, the branch and the barrier", "known_error": "In our tests on 22 ferroelectric phases, the polarisation at 0 K was typically 28% from the one measured at finite temperature and usually too high, by half or more in all five with barriers under 5 meV per atom. At worst it was 6.6 times the measured one in SrBi₂Ta₂O₉ and 3.5 times in Sn₂P₂S₆, or 1.9 and 2.3 times other published values, which we took up only after seeing those misses. No measurement tests the barrier or the field."}, "notes": ["The polarisation is the change from the reference, a non-polar structure halfway to the reversed crystal, on the one branch that the Berry phase follows over 6 points of a path from there to the crystal, which are interpolated and not relaxed. It is the charge that this route carries, and one that moves other atoms, or turns whole molecules, can give another size or the opposite sign.", "The reference was relaxed with its symmetry held, and is given with its own axes, origin and order of sites.", "The shifts of the crystal's sites run from the reference to the crystal, and are measured from the mean of the N atoms.", "The reference is the top of the path. Another route could be easier.", "The ideal field comes from the path's steepest slope of the energy against the polarisation, with the whole crystal turning over at once. Real crystals switch at far lower fields, by moving the walls between domains, if they don't break down first.", "Of two possible references that were found, DFT was given only the one that a learned potential, PET-OMat, chose after relaxing each itself. No value here is the potential's.", "The remaining notes are on the crystal's structure and ground state.", "The gap in r²SCAN is typically 20 to 30% too narrow, by our tests."], "structure": {"cell": {"a": 3.183, "c": 5.183}, "sites": [["Ga", "2b", "1/3", "2/3", 0], ["N", "2b", "1/3", "2/3", 0.3769]], "relaxed_in": "r²SCAN", "starting_structure": "a calculated one from the Materials Project"}, "values": {"spontaneous_polarisation_μC_per_cm2": 134, "switching_barrier_upper_bound_meV_per_atom": 249, "polar_well_depth_upper_bound_meV_per_atom": 249, "ideal_switching_field_upper_bound_MV_per_cm": 42.9, "its_components_along_the_axes_μC_per_cm2": {"c": 134}, "quanta_between_branches_μC_per_cm2": {"c": 183}, "shifts_along_the_polarisation_Å": {"Ga": 0.64, "N": 0.0}, "reference_band_gap_eV": 1.87, "reference_energy_above_the_crystal_meV_per_atom": 249, "reference_structure": {"space_group": "P6_3/mmc", "cell": {"a": 3.3, "c": 4.754}, "sites": [["Ga", "2c", "1/3", "2/3", 0.25], ["N", "2d", "1/3", "2/3", 0.75]]}}, "ground_state": {"method": "r²SCAN", "program": "dft", "energy_above_hull_meV_per_atom": 0, "magnetic_order": "none"}, "notes_on_the_results": {"notes": ["The path has a gap at every point that was calculated."]}, "run_times": {"this_property": ["The learned potential PET-OMat, screening of polarisation-switching paths (4 atoms, 2 paths): 11 s on 4 vCPUs (Intel Xeon).", "r²SCAN relaxation, 2 runs (4 atoms, 245 k-points): 2 s (2 steps) and 7 s (9 steps) on 4 vCPUs (AMD EPYC).", "r²SCAN single point (4 atoms, 968 k-points): 2 s on 4 vCPUs (AMD EPYC).", "r²SCAN single point with band energies, 2 runs (4 atoms, 245 k-points): 1 s (bands at 3 k-points) and 3 s (bands at 122 k-points) on 4 vCPUs (AMD EPYC).", "r²SCAN single point with Berry-phase polarisation, 6 runs (4 atoms, 847 k-points): 5 to 6 s each on 4 vCPUs (AMD EPYC), summing to 32 s.", "Together these used 3.9 vCPU-minutes."]}}